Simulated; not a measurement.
{"formula": "NaMnO2", "space_group": "Pmmn", "property": "band gap and magnetic moments under pressure", "method": {"name": "r²SCAN+U (U = 1.7 eV on Mn), from cells of slightly less and more volume with the shape and atoms relaxed, at 0 K", "program": "dft", "known_error": "In our tests of r²SCAN on nine mostly stiff crystals without moments, the gap's dE/d ln V was on average 1.0 eV from the measured one and its dE/dP 7 meV per GPa, though a soft crystal's error per GPa can be many times that, and those tests say nothing of a magnet's slopes."}, "notes": ["The remaining notes are on the crystal's structure and ground state.", "In our tests on oxides, the gap in r²SCAN with a U missed measured ones by 0.5 eV on average, and was about as often too wide as too narrow.", "r²SCAN+U can choose the wrong magnetic order, or give one to a crystal that really has none."], "values": {"gap_slope_with_pressure_meV_per_GPa": -16.1, "gap_slope_with_log_volume_eV": 1.55, "least_direct_gap_slope_with_log_volume_eV": 1.49, "log_moment_slope_with_log_volume": 0.17, "hydrostatic_bulk_modulus_GPa": 96.0}, "structure": {"origin_choice": 2, "cell": {"a": 2.865, "b": 4.772, "c": 6.306}, "sites": [["Na", "2a", 0.25, 0.25, 0.122], ["Mn", "2a", 0.25, 0.25, 0.6238], ["O", "2b", 0.25, 0.75, 0.1727], ["O", "2b", 0.25, 0.75, 0.5839]], "relaxed_in": "r²SCAN+U (U = 1.7 eV on Mn)", "starting_structure": "a measured one from the Crystallography Open Database"}, "ground_state": {"method": "r²SCAN+U", "program": "dft", "energy_above_hull_meV_per_atom": 0, "band_gap_eV": 2.02, "magnetic_order": "antiferromagnetic"}, "notes_on_the_results": {"notes": ["With 2% less and more volume (steps of 0.02 in ln V), and the shape and atoms relaxed, in the same magnetic order, the pressure changes by +2.03 and −1.81 GPa, which is a bulk modulus of 96.0 GPa. Each 1% of volume changes a by 0.14%, b by 0.59% and c by 0.27%.", "The r²SCAN+U gap changes by −33 meV when squeezed and by +29 meV when stretched, so dE/d ln V is 1.55 eV and dE/dP is −16.1 meV per GPa.", "The least direct gap changes by −32 meV when squeezed and by +28 meV when stretched, so its dE/d ln V is 1.49 eV and its dE/dP is −15.6 meV per GPa.", "The integral of the spin density's size, which is 1.02 μB per atom, changes by −0.35% when squeezed and by +0.34% when stretched, so d ln m/d ln V is 0.17."]}, "run_times": {"this_property": ["r²SCAN+U relaxation in a fixed cell, 7 runs (16 atoms, 216 k-points, spin-polarised): from 14 s (1 step) to 33 s (5 steps) on 16 vCPUs (AMD EPYC), summing to 2.8 min.", "r²SCAN+U single point with band energies, 3 runs (16 atoms, 216 k-points, spin-polarised): from 14 s to 22 s (both of those: bands at 70 k-points) on 16 vCPUs (AMD EPYC), summing to 57 s.", "Together these used 61 vCPU-minutes."]}}